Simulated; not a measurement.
{"series": "O K edges: perfect cells of amorphous In–Ga–Zn oxide (In:Ga:Zn = 4:2:3)", "what_changes": "the cell, or the atom", "about": "These values are gathered from the members' own records, and the series may have further members that aren't given here. A pair of members is compared in the methods that have both. The methods disagree on it if two put it in opposite orders, each by more than any stated margin, and it's otherwise too close to tell if one is within that margin. Signs are counted likewise. A percentage is null where the mean size is within the margin. Agreement between methods doesn't show that they're right.", "quantities": [{"quantity": "the edge of an O drawn at random, in eV", "methods_and_checks": ["Plane-wave PAW DFT in VASP 6.6.1, with the potentials In_d, Ga_d_GW, Zn, O and H, at 450 eV, in a periodic amorphous cell of about 72 metal atoms, made self-consistent at the one k-point (¼, ¼, ¼). Each run begins with a rough one in PBEsol, which in a charged cell gives a BRMIX warning, as it starts from neutral atoms. Every run is a single point at a structure that r²SCAN relaxed in our DFT code, in a cell that a learned potential had quenched. The O K edge is the absorption of X-rays by one O's 1s electron, in the dipole approximation, as the mean of three polarisations. The cell is made self-consistent, without spin, with a whole 1s electron or half of one taken from that O and from the cell, in the meta-GGA r²SCAN or LAK. With that density held, the empty levels are found at four special k-points. A line's energy is its level, plus the cost in total energy of the whole hole in the same functional, plus one constant for each method, which puts crystalline ZnO's highest peak at 537.6 eV, the median of seven published spectra, which span 1.1 eV. Lines are Gaussians, 1 eV wide at half height, and there are no vibrations or excitations of a second electron. Everything is for 528 to 548 eV. The edge is where the cross-section first reaches 0.25 Mb, the mean energy is weighted by it, and a peak is a maximum that stands out by 3% of the highest. An initial-state shift is the depth of r²SCAN's 1s level with no hole, less the mean in the perfect cell. The O were drawn at random. In, Ga and Zn count as bonded to O within 2.65, 2.35 and 2.5 Å, and to H within 2.45, 2.2 and 2.25, and H to O within 1.3. At three sites in r²SCAN with a whole hole, a 3×3×3 mesh in place of the four k-points changed the cross-section by 1% on average, and moved the edge and peaks by at most 0.1 eV, though a faint peak can come or go. No larger cell was tried, and no second code has repeated a spectrum. Six measured peaks of crystalline β-Ga₂O₃, In₂O₃ and Mg(OH)₂ were compared with our nearest ones. On the scale that we had fixed beforehand, from the highest peaks of ZnO and MgO, r²SCAN's with a whole hole were 1.0 eV off on average, or 30% of the peaks' spacing, which misses our bar of 15%. That matched different peaks of MgO, so after seeing the spectra we set the scale here on ZnO alone. On it the miss is 0.5 eV (15%) with a whole hole in either functional, which is no fresh test. Half a hole does as well on the oxides, but gives no separate first peak in the hydroxide. The heights weren't checked, and we found no measured spectrum of a film like these or of a defect."], "members": [{"member": "cell 1, O 106 (In2Zn)", "r²SCAN, whole hole": 531.49, "r²SCAN, half a hole": 531.42, "LAK, whole hole": 531.43}, {"member": "cell 1, O 114 (In2Zn2)", "r²SCAN, whole hole": 531.51, "r²SCAN, half a hole": 531.32, "LAK, whole hole": 531.46}, {"member": "cell 1, O 127 (InZn2)", "r²SCAN, whole hole": 531.11, "r²SCAN, half a hole": 530.92, "LAK, whole hole": 531.07}, {"member": "cell 1, O 142 (InGa2Zn)", "r²SCAN, whole hole": 532.79, "r²SCAN, half a hole": 532.88, "LAK, whole hole": 532.74}, {"member": "cell 1, O 143 (In3Zn)", "r²SCAN, whole hole": 531.67, "r²SCAN, half a hole": 531.44, "LAK, whole hole": 531.63}, {"member": "cell 1, O 159 (In2Ga2)", "r²SCAN, whole hole": 532.24, "r²SCAN, half a hole": 532.21, "LAK, whole hole": 532.21}, {"member": "cell 1, O 96 (In2Zn)", "r²SCAN, whole hole": 531.57, "r²SCAN, half a hole": 531.51, "LAK, whole hole": 531.5}, {"member": "cell 1, O 99 (InGa2)", "r²SCAN, whole hole": 531.82, "r²SCAN, half a hole": 531.69, "LAK, whole hole": 531.82}, {"member": "cell 2, O 113 (In3)", "r²SCAN, whole hole": 531.47, "r²SCAN, half a hole": 531.4, "LAK, whole hole": 531.43}, {"member": "cell 2, O 124 (In2GaZn)", "r²SCAN, whole hole": 531.84, "r²SCAN, half a hole": 531.66, "LAK, whole hole": 531.79}, {"member": "cell 2, O 133 (InGaZn)", "r²SCAN, whole hole": 531.18, "r²SCAN, half a hole": 531.03, "LAK, whole hole": 531.1}, {"member": "cell 2, O 142 (InGaZn)", "r²SCAN, whole hole": 531.91, "r²SCAN, half a hole": 531.86, "LAK, whole hole": 531.82}, {"member": "cell 2, O 149 (In4)", "r²SCAN, whole hole": 531.54, "r²SCAN, half a hole": 531.39, "LAK, whole hole": 531.52}, {"member": "cell 2, O 81 (In2Zn)", "r²SCAN, whole hole": 531.23, "r²SCAN, half a hole": 531.06, "LAK, whole hole": 531.18}, {"member": "cell 2, O 87 (In2Ga)", "r²SCAN, whole hole": 531.67, "r²SCAN, half a hole": 531.59, "LAK, whole hole": 531.63}, {"member": "cell 2, O 90 (InGaZn)", "r²SCAN, whole hole": 532.0, "r²SCAN, half a hole": 531.96, "LAK, whole hole": 531.98}, {"member": "cell 3, O 104 (InGaZn)", "r²SCAN, whole hole": 532.16, "r²SCAN, half a hole": 532.07, "LAK, whole hole": 532.08}, {"member": "cell 3, O 107 (InGa2)", "r²SCAN, whole hole": 532.43, "r²SCAN, half a hole": 532.6, "LAK, whole hole": 532.38}, {"member": "cell 3, O 121 (In2GaZn)", "r²SCAN, whole hole": 532.14, "r²SCAN, half a hole": 532.14, "LAK, whole hole": 532.13}, {"member": "cell 3, O 124 (In3)", "r²SCAN, whole hole": 531.22, "r²SCAN, half a hole": 531.05, "LAK, whole hole": 531.16}, {"member": "cell 3, O 139 (InGa2)", "r²SCAN, whole hole": 532.45, "r²SCAN, half a hole": 532.4, "LAK, whole hole": 532.38}, {"member": "cell 3, O 142 (InGa2)", "r²SCAN, whole hole": 532.71, "r²SCAN, half a hole": 532.83, "LAK, whole hole": 532.64}, {"member": "cell 3, O 79 (Ga2Zn)", "r²SCAN, whole hole": 532.76, "r²SCAN, half a hole": 532.79, "LAK, whole hole": 532.72}, {"member": "cell 3, O 96 (In3Zn)", "r²SCAN, whole hole": 531.62, "r²SCAN, half a hole": 531.41, "LAK, whole hole": 531.6}, {"member": "cell 4, O 104 (InZn3)", "r²SCAN, whole hole": 531.44, "r²SCAN, half a hole": 531.28, "LAK, whole hole": 531.41}, {"member": "cell 4, O 116 (InGaZn)", "r²SCAN, whole hole": 531.9, "r²SCAN, half a hole": 531.87, "LAK, whole hole": 531.85}, {"member": "cell 4, O 119 (In3Zn)", "r²SCAN, whole hole": 531.42, "r²SCAN, half a hole": 531.21, "LAK, whole hole": 531.35}, {"member": "cell 4, O 123 (InGaZn)", "r²SCAN, whole hole": 531.62, "r²SCAN, half a hole": 531.57, "LAK, whole hole": 531.58}, {"member": "cell 4, O 139 (In2Ga)", "r²SCAN, whole hole": 531.78, "r²SCAN, half a hole": 531.71, "LAK, whole hole": 531.74}, {"member": "cell 4, O 141 (In2GaZn)", "r²SCAN, whole hole": 532.0, "r²SCAN, half a hole": 531.89, "LAK, whole hole": 531.97}, {"member": "cell 4, O 144 (Ga3)", "r²SCAN, whole hole": 532.85, "r²SCAN, half a hole": 532.86, "LAK, whole hole": 532.85}, {"member": "cell 4, O 98 (InZn3)", "r²SCAN, whole hole": 531.55, "r²SCAN, half a hole": 531.37, "LAK, whole hole": 531.45}, {"member": "cell 5, O 110 (InGaZn2)", "r²SCAN, whole hole": 532.52, "r²SCAN, half a hole": 532.56, "LAK, whole hole": 532.48}, {"member": "cell 5, O 139 (In2Zn2)", "r²SCAN, whole hole": 531.58, "r²SCAN, half a hole": 531.36, "LAK, whole hole": 531.48}, {"member": "cell 5, O 73 (In2Ga)", "r²SCAN, whole hole": 532.02, "r²SCAN, half a hole": 531.9, "LAK, whole hole": 532.0}, {"member": "cell 5, O 75 (InGa2)", "r²SCAN, whole hole": 532.54, "r²SCAN, half a hole": 532.51, "LAK, whole hole": 532.54}, {"member": "cell 5, O 76 (In2Zn2)", "r²SCAN, whole hole": 531.9, "r²SCAN, half a hole": 531.81, "LAK, whole hole": 531.84}, {"member": "cell 5, O 81 (InGa2)", "r²SCAN, whole hole": 532.18, "r²SCAN, half a hole": 532.22, "LAK, whole hole": 532.15}, {"member": "cell 5, O 88 (InGa2)", "r²SCAN, whole hole": 532.6, "r²SCAN, half a hole": 532.56, "LAK, whole hole": 532.62}, {"member": "cell 5, O 90 (In3Zn)", "r²SCAN, whole hole": 531.66, "r²SCAN, half a hole": 531.52, "LAK, whole hole": 531.6}, {"member": "cell 6, O 141 (In2Zn)", "r²SCAN, whole hole": 531.35, "r²SCAN, half a hole": 531.21, "LAK, whole hole": 531.22}, {"member": "cell 6, O 150 (InGaZn)", "r²SCAN, whole hole": 531.97, "r²SCAN, half a hole": 531.92, "LAK, whole hole": 531.91}, {"member": "cell 6, O 151 (Ga3Zn)", "r²SCAN, whole hole": 532.92, "r²SCAN, half a hole": 533.0, "LAK, whole hole": 532.85}, {"member": "cell 6, O 160 (InGaZn)", "r²SCAN, whole hole": 531.35, "r²SCAN, half a hole": 531.41, "LAK, whole hole": 531.28}, {"member": "cell 6, O 77 (In3Zn)", "r²SCAN, whole hole": 531.57, "r²SCAN, half a hole": 531.45, "LAK, whole hole": 531.53}, {"member": "cell 6, O 80 (In2Ga)", "r²SCAN, whole hole": 531.71, "r²SCAN, half a hole": 531.55, "LAK, whole hole": 531.65}, {"member": "cell 6, O 92 (InGa3)", "r²SCAN, whole hole": 532.21, "r²SCAN, half a hole": 532.14, "LAK, whole hole": 532.13}, {"member": "cell 6, O 97 (InGaZn)", "r²SCAN, whole hole": 532.01, "r²SCAN, half a hole": 531.93, "LAK, whole hole": 531.98}], "agreement": {"margin": 0.1, "all methods": {"on_each_member's_sign": {"agree": 48, "disagree": 0}, "on_each_pair's_order": {"agree": 945, "disagree": 1, "too_close_to_tell": 182}}, "r²SCAN, half a hole against r²SCAN, whole hole": {"on_each_member's_sign": {"agree": 48, "disagree": 0}, "on_each_pair's_order": {"agree": 960, "disagree": 0, "too_close_to_tell": 168}, "mean_difference": -0.0779, "mean_absolute_difference_as_percent_of_the_mean_size": 0.0, "mean_absolute_difference_in_changes_between_members_as_percent_of_their_mean_size": 19.4}, "LAK, whole hole against r²SCAN, whole hole": {"on_each_member's_sign": {"agree": 48, "disagree": 0}, "on_each_pair's_order": {"agree": 975, "disagree": 0, "too_close_to_tell": 153}, "mean_difference": -0.0483, "mean_absolute_difference_as_percent_of_the_mean_size": 0.0, "mean_absolute_difference_in_changes_between_members_as_percent_of_their_mean_size": 5.8}}}, {"quantity": "the mean energy of an O drawn at random, in eV", "methods_and_checks": ["Plane-wave PAW DFT in VASP 6.6.1, with the potentials In_d, Ga_d_GW, Zn, O and H, at 450 eV, in a periodic amorphous cell of about 72 metal atoms, made self-consistent at the one k-point (¼, ¼, ¼). Each run begins with a rough one in PBEsol, which in a charged cell gives a BRMIX warning, as it starts from neutral atoms. Every run is a single point at a structure that r²SCAN relaxed in our DFT code, in a cell that a learned potential had quenched. The O K edge is the absorption of X-rays by one O's 1s electron, in the dipole approximation, as the mean of three polarisations. The cell is made self-consistent, without spin, with a whole 1s electron or half of one taken from that O and from the cell, in the meta-GGA r²SCAN or LAK. With that density held, the empty levels are found at four special k-points. A line's energy is its level, plus the cost in total energy of the whole hole in the same functional, plus one constant for each method, which puts crystalline ZnO's highest peak at 537.6 eV, the median of seven published spectra, which span 1.1 eV. Lines are Gaussians, 1 eV wide at half height, and there are no vibrations or excitations of a second electron. Everything is for 528 to 548 eV. The edge is where the cross-section first reaches 0.25 Mb, the mean energy is weighted by it, and a peak is a maximum that stands out by 3% of the highest. An initial-state shift is the depth of r²SCAN's 1s level with no hole, less the mean in the perfect cell. The O were drawn at random. In, Ga and Zn count as bonded to O within 2.65, 2.35 and 2.5 Å, and to H within 2.45, 2.2 and 2.25, and H to O within 1.3. At three sites in r²SCAN with a whole hole, a 3×3×3 mesh in place of the four k-points changed the cross-section by 1% on average, and moved the edge and peaks by at most 0.1 eV, though a faint peak can come or go. No larger cell was tried, and no second code has repeated a spectrum. Six measured peaks of crystalline β-Ga₂O₃, In₂O₃ and Mg(OH)₂ were compared with our nearest ones. On the scale that we had fixed beforehand, from the highest peaks of ZnO and MgO, r²SCAN's with a whole hole were 1.0 eV off on average, or 30% of the peaks' spacing, which misses our bar of 15%. That matched different peaks of MgO, so after seeing the spectra we set the scale here on ZnO alone. On it the miss is 0.5 eV (15%) with a whole hole in either functional, which is no fresh test. Half a hole does as well on the oxides, but gives no separate first peak in the hydroxide. The heights weren't checked, and we found no measured spectrum of a film like these or of a defect."], "members": [{"member": "cell 1, O 106 (In2Zn)", "r²SCAN, whole hole": 538.32, "r²SCAN, half a hole": 538.39, "LAK, whole hole": 538.29}, {"member": "cell 1, O 114 (In2Zn2)", "r²SCAN, whole hole": 538.72, "r²SCAN, half a hole": 538.95, "LAK, whole hole": 538.7}, {"member": "cell 1, O 127 (InZn2)", "r²SCAN, whole hole": 538.44, "r²SCAN, half a hole": 538.53, "LAK, whole hole": 538.4}, {"member": "cell 1, O 142 (InGa2Zn)", "r²SCAN, whole hole": 538.8, "r²SCAN, half a hole": 539.19, "LAK, whole hole": 538.78}, {"member": "cell 1, O 143 (In3Zn)", "r²SCAN, whole hole": 538.49, "r²SCAN, half a hole": 538.61, "LAK, whole hole": 538.47}, {"member": "cell 1, O 159 (In2Ga2)", "r²SCAN, whole hole": 538.92, "r²SCAN, half a hole": 539.25, "LAK, whole hole": 538.92}, {"member": "cell 1, O 96 (In2Zn)", "r²SCAN, whole hole": 538.36, "r²SCAN, half a hole": 538.47, "LAK, whole hole": 538.27}, {"member": "cell 1, O 99 (InGa2)", "r²SCAN, whole hole": 538.43, "r²SCAN, half a hole": 538.6, "LAK, whole hole": 538.45}, {"member": "cell 2, O 113 (In3)", "r²SCAN, whole hole": 538.29, "r²SCAN, half a hole": 538.4, "LAK, whole hole": 538.28}, {"member": "cell 2, O 124 (In2GaZn)", "r²SCAN, whole hole": 538.6, "r²SCAN, half a hole": 538.84, "LAK, whole hole": 538.61}, {"member": "cell 2, O 133 (InGaZn)", "r²SCAN, whole hole": 538.3, "r²SCAN, half a hole": 538.46, "LAK, whole hole": 538.25}, {"member": "cell 2, O 142 (InGaZn)", "r²SCAN, whole hole": 538.5, "r²SCAN, half a hole": 538.76, "LAK, whole hole": 538.45}, {"member": "cell 2, O 149 (In4)", "r²SCAN, whole hole": 538.38, "r²SCAN, half a hole": 538.57, "LAK, whole hole": 538.38}, {"member": "cell 2, O 81 (In2Zn)", "r²SCAN, whole hole": 538.52, "r²SCAN, half a hole": 538.69, "LAK, whole hole": 538.46}, {"member": "cell 2, O 87 (In2Ga)", "r²SCAN, whole hole": 538.07, "r²SCAN, half a hole": 538.41, "LAK, whole hole": 538.03}, {"member": "cell 2, O 90 (InGaZn)", "r²SCAN, whole hole": 538.84, "r²SCAN, half a hole": 539.18, "LAK, whole hole": 538.78}, {"member": "cell 3, O 104 (InGaZn)", "r²SCAN, whole hole": 538.51, "r²SCAN, half a hole": 538.84, "LAK, whole hole": 538.47}, {"member": "cell 3, O 107 (InGa2)", "r²SCAN, whole hole": 538.96, "r²SCAN, half a hole": 539.38, "LAK, whole hole": 538.93}, {"member": "cell 3, O 121 (In2GaZn)", "r²SCAN, whole hole": 538.15, "r²SCAN, half a hole": 538.44, "LAK, whole hole": 538.14}, {"member": "cell 3, O 124 (In3)", "r²SCAN, whole hole": 538.23, "r²SCAN, half a hole": 538.33, "LAK, whole hole": 538.21}, {"member": "cell 3, O 139 (InGa2)", "r²SCAN, whole hole": 538.66, "r²SCAN, half a hole": 539.06, "LAK, whole hole": 538.62}, {"member": "cell 3, O 142 (InGa2)", "r²SCAN, whole hole": 538.46, "r²SCAN, half a hole": 538.87, "LAK, whole hole": 538.42}, {"member": "cell 3, O 79 (Ga2Zn)", "r²SCAN, whole hole": 538.63, "r²SCAN, half a hole": 539.08, "LAK, whole hole": 538.58}, {"member": "cell 3, O 96 (In3Zn)", "r²SCAN, whole hole": 538.49, "r²SCAN, half a hole": 538.64, "LAK, whole hole": 538.47}, {"member": "cell 4, O 104 (InZn3)", "r²SCAN, whole hole": 538.39, "r²SCAN, half a hole": 538.64, "LAK, whole hole": 538.36}, {"member": "cell 4, O 116 (InGaZn)", "r²SCAN, whole hole": 538.37, "r²SCAN, half a hole": 538.62, "LAK, whole hole": 538.35}, {"member": "cell 4, O 119 (In3Zn)", "r²SCAN, whole hole": 538.21, "r²SCAN, half a hole": 538.33, "LAK, whole hole": 538.17}, {"member": "cell 4, O 123 (InGaZn)", "r²SCAN, whole hole": 538.64, "r²SCAN, half a hole": 538.93, "LAK, whole hole": 538.58}, {"member": "cell 4, O 139 (In2Ga)", "r²SCAN, whole hole": 538.83, "r²SCAN, half a hole": 539.07, "LAK, whole hole": 538.8}, {"member": "cell 4, O 141 (In2GaZn)", "r²SCAN, whole hole": 538.98, "r²SCAN, half a hole": 539.19, "LAK, whole hole": 538.98}, {"member": "cell 4, O 144 (Ga3)", "r²SCAN, whole hole": 538.95, "r²SCAN, half a hole": 539.45, "LAK, whole hole": 538.94}, {"member": "cell 4, O 98 (InZn3)", "r²SCAN, whole hole": 538.24, "r²SCAN, half a hole": 538.51, "LAK, whole hole": 538.18}, {"member": "cell 5, O 110 (InGaZn2)", "r²SCAN, whole hole": 538.53, "r²SCAN, half a hole": 538.92, "LAK, whole hole": 538.51}, {"member": "cell 5, O 139 (In2Zn2)", "r²SCAN, whole hole": 538.6, "r²SCAN, half a hole": 538.76, "LAK, whole hole": 538.54}, {"member": "cell 5, O 73 (In2Ga)", "r²SCAN, whole hole": 538.2, "r²SCAN, half a hole": 538.45, "LAK, whole hole": 538.2}, {"member": "cell 5, O 75 (InGa2)", "r²SCAN, whole hole": 538.73, "r²SCAN, half a hole": 539.19, "LAK, whole hole": 538.73}, {"member": "cell 5, O 76 (In2Zn2)", "r²SCAN, whole hole": 538.36, "r²SCAN, half a hole": 538.54, "LAK, whole hole": 538.32}, {"member": "cell 5, O 81 (InGa2)", "r²SCAN, whole hole": 538.47, "r²SCAN, half a hole": 538.84, "LAK, whole hole": 538.44}, {"member": "cell 5, O 88 (InGa2)", "r²SCAN, whole hole": 538.61, "r²SCAN, half a hole": 539.03, "LAK, whole hole": 538.61}, {"member": "cell 5, O 90 (In3Zn)", "r²SCAN, whole hole": 538.4, "r²SCAN, half a hole": 538.5, "LAK, whole hole": 538.34}, {"member": "cell 6, O 141 (In2Zn)", "r²SCAN, whole hole": 538.73, "r²SCAN, half a hole": 538.91, "LAK, whole hole": 538.68}, {"member": "cell 6, O 150 (InGaZn)", "r²SCAN, whole hole": 538.38, "r²SCAN, half a hole": 538.58, "LAK, whole hole": 538.35}, {"member": "cell 6, O 151 (Ga3Zn)", "r²SCAN, whole hole": 538.94, "r²SCAN, half a hole": 539.37, "LAK, whole hole": 538.93}, {"member": "cell 6, O 160 (InGaZn)", "r²SCAN, whole hole": 538.61, "r²SCAN, half a hole": 538.88, "LAK, whole hole": 538.56}, {"member": "cell 6, O 77 (In3Zn)", "r²SCAN, whole hole": 538.48, "r²SCAN, half a hole": 538.64, "LAK, whole hole": 538.46}, {"member": "cell 6, O 80 (In2Ga)", "r²SCAN, whole hole": 538.64, "r²SCAN, half a hole": 538.87, "LAK, whole hole": 538.61}, {"member": "cell 6, O 92 (InGa3)", "r²SCAN, whole hole": 538.36, "r²SCAN, half a hole": 538.64, "LAK, whole hole": 538.36}, {"member": "cell 6, O 97 (InGaZn)", "r²SCAN, whole hole": 538.48, "r²SCAN, half a hole": 538.75, "LAK, whole hole": 538.43}], "agreement": {"margin": 0.1, "all methods": {"on_each_member's_sign": {"agree": 48, "disagree": 0}, "on_each_pair's_order": {"agree": 758, "disagree": 4, "too_close_to_tell": 366}}, "r²SCAN, half a hole against r²SCAN, whole hole": {"on_each_member's_sign": {"agree": 48, "disagree": 0}, "on_each_pair's_order": {"agree": 781, "disagree": 2, "too_close_to_tell": 345}, "mean_difference": 0.257, "mean_absolute_difference_as_percent_of_the_mean_size": 0.0, "mean_absolute_difference_in_changes_between_members_as_percent_of_their_mean_size": 50.4}, "LAK, whole hole against r²SCAN, whole hole": {"on_each_member's_sign": {"agree": 48, "disagree": 0}, "on_each_pair's_order": {"agree": 827, "disagree": 0, "too_close_to_tell": 301}, "mean_difference": -0.0294, "mean_absolute_difference_as_percent_of_the_mean_size": 0.0, "mean_absolute_difference_in_changes_between_members_as_percent_of_their_mean_size": 10.0}}}]}